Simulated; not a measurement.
{"material": "amorphous SiO₂/largely crystalline HfO₂ with an oxide layer of 75% Mo and 25% Pa", "family": "dipole layers between amorphous silica and largely crystalline hafnia", "design": {"dopant": "Pa", "codopant": "Mo", "share": 75}, "added_cations_1e14_per_cm2": {"Mo": 5.44, "Pa": 1.81}, "method": "Learned potentials made this structure. NEP89 quenched the two films, and PET-MAD relaxed them, and then, with every mass set to 25 u, melted the middle of the stack at 5000 K, held it at 3200 K for 4.5 ps, cooled it to 1400 K in 9 ps and then to 100 K, and relaxed it. r²SCAN at 500 eV (PAW, Γ point, dipole correction) then relaxed it for up to 12 steps, towards 0.12 eV/Å. Atoms tagged 0 stayed where the potentials put them, and those tagged 2 moved as one body. The undoped stacks' and crystalline oxides' values were calculated beforehand in the DFT code, with the same PAW files. A threshold shift is the vacuum step of a blank, which is the same stack with a layer of HfO₂, less this stack's.", "check_against_measurements": "This method missed its check: for six elements, differences between mean shifts were 0.32 V off, where 0.25 was allowed and predicting no change gives 0.44. That supports a large change's direction, and not its size. The other quantities are unchecked. No measured shift was compared for Mo. No measured shift was compared for Pa.", "limits": "There is no silicon channel, gate metal or fixed charge, and the layer was put at the interface by hand. The potentials have no explicit long-range electrostatics. PET-MAD's energies favour large dipoles more than r²SCAN's do, so it probably exaggerates differences between layers. The slab's free faces can set its gap. The melt's height is fixed by an assumed volume for each oxide, which the added thickness mostly repeats.", "note": "This is one small glass. Its step scatters from glass to glass by 0.6 to 1.2 V, depending on the layer, so only the mean of many is a prediction. A state's shares are as the DFT code divides it among the atoms, and another division would give other shares.", "zero_of_the_shifts": "The blank only adds HfO₂ to HfO₂, which should shift nothing, yet its vacuum step lies 0.26 ± 0.05 V from that of the stack with no layer, for an unknown cause. So the zero of these shifts is unsure by about that much, and those from the blank were mostly more negative than the measured ones. This layer's mean shift is negative from the blank and positive from the stack with no layer, so the calculation doesn't show which way it moves a threshold.", "threshold_shift_of_all_cells_V": {"mean": -0.238, "standard_error": 0.08, "cells": 124, "mean_from_the_stack_with_no_layer": 0.026}, "r2SCAN": {"vacuum_step_hafnia_less_silica_eV": -1.6, "slab_gap_eV": 2.229, "highest_filled_state_shares": {"O": 0.95, "Si": 0.0, "Hf": 0.05, "Pa": 0.0, "Mo": 0.0}, "lowest_empty_state_shares": {"O": 0.25, "Si": 0.0, "Hf": 0.01, "Pa": 0.43, "Mo": 0.31}, "threshold_shift_V": -0.344, "largest_force_left_eV_per_angstrom": 0.099, "dopants": {"Mo": {"effective_coordination_number": 4.07, "oxygen_bond_angstrom": 1.793, "share_of_its_oxygens_on_Si": 0.19, "share_of_its_oxygens_on_Hf": 0.42}, "Pa": {"effective_coordination_number": 5.45, "oxygen_bond_angstrom": 2.21, "share_of_its_oxygens_on_Si": 0.15, "share_of_its_oxygens_on_Hf": 0.31}}, "Si_O_Si_bridges": 44, "oxygens_on_one_Si": 8, "O_O_bonds": 0}, "structure_from_the_learned_potentials": {"cell_angstrom": [10.5, 10.5, 31.0], "elements": "O O O O O Si Si O Si Si Si Si O O O O O O Si O O O Si O Si Si O Si Si O O O O O O Si O O O O Si O O O O Si Si Si O O O Si Si Si O O O O O O O Si O O O Si O O Si Si O O Hf Hf O Hf Hf O Hf O O O O O Hf O O O O Hf O O Hf Hf Hf Hf Hf O Hf O O Hf Hf O O O O O O O O Hf O O Hf O Hf O O O O O Hf O O Hf O O O O O Hf O O O O Hf O Hf O O O Hf O O O O O O O O Pa Mo Mo O Mo O Mo Mo O O O O O O O O O O Mo O Pa O O O", "tags": "1110001010101101001111000100110001011100111010110101001111011100011100002121211222111211111221211111222121112222222222212111111221222111211212221111111111111111111111111111111", "positions_angstrom": [[6.9, 0.601, 9.594], [1.134, 8.121, 9.512], [8.778, 0.21, 13.421], [3.056, 2.138, 5.471], [9.836, 2.84, 7.764], [6.588, 8.017, 8.72], [7.607, 7.718, 14.187], [6.633, 6.939, 7.516], [2.754, 8.237, 9.459], [5.746, 5.693, 7.028], [4.69, 4.825, 13.109], [9.728, 3.36, 6.209], [9.012, 10.309, 10.77], [8.11, 0.535, 15.932], [7.892, 8.933, 8.566], [1.555, 10.28, 11.593], [4.562, 0.267, 6.638], [6.863, 2.815, 7.704], [6.818, 6.255, 11.432], [0.271, 6.77, 13.156], [4.297, 3.214, 13.101], [6.549, 7.218, 10.151], [1.737, 2.535, 6.304], [1.404, 1.349, 7.381], [3.181, 6.99, 6.884], [0.641, 6.646, 9.965], [0.522, 5.616, 8.713], [4.098, 9.515, 7.505], [8.937, 0.904, 11.99], [2.53, 2.178, 11.566], [2.936, 9.624, 8.656], [5.341, 8.984, 8.394], [10.031, 4.957, 6.334], [10.35, 1.689, 12.122], [1.696, 6.51, 6.483], [1.177, 1.346, 11.261], [3.586, 7.984, 10.839], [0.814, 9.486, 14.026], [3.284, 7.019, 8.518], [5.412, 4.876, 8.39], [3.809, 1.768, 12.489], [0.731, 1.646, 9.773], [5.565, 5.314, 11.816], [1.871, 3.975, 7.073], [3.434, 5.848, 12.937], [6.883, 3.196, 6.109], [0.165, 7.924, 14.25], [2.862, 7.023, 11.983], [3.531, 8.483, 6.382], [2.628, 8.253, 13.061], [0.426, 2.668, 5.349], [2.145, 9.801, 13.032], [5.512, 3.273, 8.504], [0.095, 1.511, 8.336], [9.773, 6.772, 10.782], [7.314, 7.213, 12.677], [1.812, 6.217, 11.036], [9.101, 8.408, 14.323], [6.562, 4.777, 5.979], [5.088, 1.086, 11.722], [7.645, 1.866, 11.707], [8.324, 10.315, 9.284], [9.449, 0.382, 8.238], [4.343, 6.039, 6.304], [8.344, 2.953, 5.501], [6.334, 1.58, 10.78], [5.683, 2.867, 10.043], [3.192, 0.513, 13.437], [0.892, 5.282, 7.174], [4.426, 1.811, 6.262], [4.299, 2.592, 7.685], [5.72, 2.302, 5.414], [7.274, 1.835, 25.221], [0.345, 3.087, 21.561], [2.022, 0.691, 25.641], [0.208, 8.114, 21.508], [3.774, 1.842, 25.221], [7.301, 1.236, 20.636], [8.869, 0.109, 20.287], [2.018, 5.945, 25.649], [0.271, 3.095, 23.642], [9.022, 8.385, 25.59], [5.441, 9.514, 21.945], [7.391, 9.145, 20.053], [3.752, 3.059, 21.517], [5.526, 0.691, 25.644], [0.134, 4.239, 11.64], [2.394, 3.152, 17.298], [2.006, 4.354, 21.971], [9.095, 5.365, 20.188], [0.392, 4.234, 19.907], [0.269, 5.62, 23.834], [3.769, 7.095, 25.218], [1.815, 0.346, 20.428], [9.022, 9.753, 24.112], [5.286, 5.505, 20.183], [7.264, 7.836, 21.543], [5.357, 4.291, 21.829], [8.994, 5.042, 15.887], [0.083, 1.62, 15.056], [9.019, 5.943, 25.651], [0.271, 1.838, 25.221], [5.523, 9.756, 24.116], [7.224, 6.209, 20.075], [5.521, 5.947, 25.648], [1.922, 9.541, 21.976], [9.113, 9.508, 22.002], [1.769, 5.81, 18.069], [7.274, 0.37, 23.823], [5.521, 3.133, 25.596], [9.022, 3.13, 25.604], [2.021, 9.759, 24.112], [2.018, 8.386, 25.584], [0.27, 8.346, 23.631], [7.272, 7.092, 25.221], [0.27, 0.373, 23.826], [9.021, 4.502, 24.129], [7.281, 3.093, 23.642], [5.518, 8.387, 25.59], [4.306, 1.476, 20.487], [3.772, 8.347, 23.632], [4.254, 10.032, 16.358], [1.996, 5.582, 20.15], [1.948, 7.013, 21.661], [9.196, 4.265, 21.887], [5.722, 0.144, 20.337], [9.044, 3.114, 16.589], [7.276, 8.342, 23.634], [3.77, 5.619, 23.835], [8.275, 8.646, 17.427], [3.775, 0.373, 23.828], [5.521, 4.507, 24.126], [2.023, 3.132, 25.596], [2.071, 1.847, 21.692], [10.429, 1.35, 20.663], [0.605, 4.652, 15.72], [0.27, 7.094, 25.218], [5.524, 5.145, 14.455], [3.695, 8.116, 21.489], [9.02, 0.686, 25.642], [9.054, 6.907, 21.701], [7.273, 5.619, 23.834], [2.018, 4.506, 24.125], [3.773, 3.095, 23.639], [10.47, 9.79, 16.506], [0.237, 9.412, 19.828], [3.552, 4.244, 19.921], [9.396, 6.057, 17.642], [8.005, 5.134, 11.31], [3.419, 9.477, 19.959], [5.239, 5.163, 18.05], [6.567, 9.495, 16.664], [5.618, 5.613, 16.363], [9.628, 5.436, 12.208], [6.45, 1.819, 17.645], [2.097, 4.695, 16.698], [6.592, 8.891, 14.645], [9.677, 0.222, 15.107], [3.416, 9.769, 17.919], [7.069, 4.513, 16.528], [0.52, 7.342, 15.712], [2.355, 8.431, 17.64], [3.726, 6.779, 19.906], [5.421, 6.992, 21.68], [5.35, 9.759, 18.508], [0.147, 6.814, 19.82], [7.645, 6.559, 15.31], [8.973, 1.022, 18.431], [2.351, 0.617, 18.356], [8.044, 2.466, 17.927], [5.583, 7.361, 16.698], [10.362, 7.926, 17.683], [3.644, 5.324, 15.978], [9.079, 4.857, 13.841], [8.096, 3.726, 19.195]]}, "structure_after_r2SCAN": {"cell_angstrom": [10.5, 10.5, 31.0], "elements": "O O O O O Si Si O Si Si Si Si O O O O O O Si O O O Si O Si Si O Si Si O O O O O O Si O O O O Si O O O O Si Si Si O O O Si Si Si O O O O O O O Si O O O Si O O Si Si O O Hf Hf O Hf Hf O Hf O O O O O Hf O O O O Hf O O Hf Hf Hf Hf Hf O Hf O O Hf Hf O O O O O O O O Hf O O Hf O Hf O O O O O Hf O O Hf O O O O O Hf O O O O Hf O Hf O O O Hf O O O O O O O O Pa Mo Mo O Mo O Mo Mo O O O O O O O O O O Mo O Pa O O O", "tags": "1110001010101101001111000100110001011100111010110101001111011100011100002121211222111211111221211111222121112222222222212111111221222111211212221111111111111111111111111111111", "positions_angstrom": [[6.854, 0.6, 9.586], [1.071, 8.125, 9.458], [8.543, 0.282, 13.428], [3.056, 2.138, 5.471], [9.836, 2.84, 7.764], [6.588, 8.017, 8.72], [7.399, 7.8, 14.172], [6.633, 6.939, 7.516], [2.694, 8.23, 9.436], [5.746, 5.693, 7.028], [4.47, 4.803, 13.13], [9.728, 3.36, 6.209], [8.944, 10.346, 10.787], [7.643, 0.443, 15.964], [7.892, 8.933, 8.566], [1.379, 10.241, 11.687], [4.562, 0.267, 6.638], [6.863, 2.815, 7.704], [6.662, 6.296, 11.447], [-0.005, 6.811, 13.2], [4.19, 3.172, 13.096], [6.44, 7.238, 10.15], [1.737, 2.535, 6.304], [1.404, 1.349, 7.381], [3.181, 6.99, 6.884], [0.52, 6.674, 9.942], [0.522, 5.616, 8.713], [4.098, 9.515, 7.505], [8.823, 0.946, 11.998], [2.43, 2.117, 11.593], [2.936, 9.624, 8.656], [5.341, 8.984, 8.394], [10.031, 4.957, 6.334], [10.247, 1.699, 12.173], [1.696, 6.51, 6.483], [1.062, 1.309, 11.306], [3.458, 7.97, 10.854], [0.688, 9.441, 14.148], [3.284, 7.019, 8.518], [5.412, 4.876, 8.39], [3.716, 1.712, 12.494], [0.664, 1.617, 9.806], [5.442, 5.363, 11.938], [1.871, 3.975, 7.073], [3.209, 5.785, 12.881], [6.883, 3.196, 6.109], [-0.074, 7.933, 14.334], [2.707, 7.029, 11.986], [3.531, 8.483, 6.382], [2.507, 8.228, 13.093], [0.426, 2.668, 5.349], [1.992, 9.763, 13.119], [5.512, 3.273, 8.504], [0.095, 1.511, 8.336], [9.631, 6.775, 10.718], [7.182, 7.297, 12.649], [1.619, 6.261, 11.073], [8.884, 8.543, 14.322], [6.562, 4.777, 5.979], [5.004, 1.057, 11.712], [7.552, 1.916, 11.685], [8.299, 10.333, 9.276], [9.449, 0.382, 8.238], [4.343, 6.039, 6.304], [8.344, 2.953, 5.501], [6.253, 1.57, 10.768], [5.617, 2.865, 10.045], [3.092, 0.465, 13.462], [0.892, 5.282, 7.174], [4.426, 1.811, 6.262], [4.299, 2.592, 7.685], [5.72, 2.302, 5.414], [6.436, 1.669, 25.308], [-0.461, 2.86, 21.647], [1.184, 0.525, 25.727], [-0.62, 7.914, 21.607], [2.936, 1.676, 25.308], [6.592, 1.036, 20.474], [8.088, -0.162, 20.239], [1.181, 5.779, 25.735], [-0.567, 2.929, 23.729], [8.184, 8.219, 25.677], [4.618, 9.389, 22.053], [6.565, 8.917, 20.171], [2.993, 2.921, 21.601], [4.688, 0.525, 25.731], [-0.044, 4.264, 11.677], [1.827, 3.08, 17.369], [1.166, 4.172, 22.069], [8.284, 5.149, 20.324], [-0.417, 4.02, 20.002], [-0.569, 5.454, 23.921], [2.931, 6.929, 25.305], [0.945, 0.122, 20.434], [8.184, 9.587, 24.198], [4.462, 5.404, 20.317], [6.48, 7.644, 21.672], [4.545, 4.199, 21.959], [8.428, 4.936, 15.796], [-0.342, 1.508, 15.309], [8.181, 5.777, 25.738], [-0.567, 1.672, 25.308], [4.685, 9.59, 24.202], [6.426, 6.01, 20.21], [4.683, 5.781, 25.734], [1.082, 9.383, 22.027], [8.289, 9.306, 22.042], [1.046, 5.685, 18.172], [6.436, 0.204, 23.91], [4.683, 2.967, 25.682], [8.184, 2.964, 25.69], [1.183, 9.593, 24.199], [1.18, 8.22, 25.671], [-0.567, 8.18, 23.718], [6.434, 6.926, 25.307], [-0.567, 0.207, 23.912], [8.183, 4.336, 24.216], [6.443, 2.927, 23.729], [4.68, 8.221, 25.677], [3.818, 1.484, 20.61], [2.934, 8.181, 23.719], [3.548, 9.928, 16.395], [1.173, 5.413, 20.283], [1.122, 6.852, 21.78], [8.369, 4.036, 21.965], [4.956, -0.051, 20.405], [8.214, 3.005, 16.526], [6.438, 8.176, 23.721], [2.932, 5.453, 23.922], [7.563, 8.738, 17.569], [2.937, 0.207, 23.915], [4.684, 4.341, 24.213], [1.185, 2.966, 25.682], [1.325, 1.7, 21.52], [9.57, 1.045, 20.931], [-0.01, 4.483, 15.802], [-0.568, 6.928, 25.304], [5.07, 5.154, 14.581], [2.876, 8.003, 21.587], [8.182, 0.52, 25.728], [8.26, 6.687, 21.842], [6.435, 5.453, 23.921], [1.181, 4.34, 24.211], [2.935, 2.929, 23.726], [9.894, 9.595, 16.596], [-0.546, 9.171, 19.812], [2.763, 4.128, 20.028], [8.823, 6.001, 17.531], [7.833, 5.174, 11.272], [2.731, 9.444, 20.075], [4.443, 5.184, 18.171], [5.932, 9.498, 16.671], [4.892, 5.574, 16.492], [9.436, 5.465, 12.199], [5.885, 1.451, 17.605], [1.467, 4.611, 16.786], [6.305, 8.888, 14.673], [9.214, 0.136, 15.192], [2.746, 9.678, 17.979], [6.45, 4.75, 16.644], [0.148, 7.26, 15.788], [1.73, 8.288, 17.797], [2.881, 6.67, 20.034], [4.603, 6.876, 21.784], [4.643, 9.598, 18.529], [-0.68, 6.609, 19.912], [7.528, 6.624, 15.22], [8.525, 0.981, 18.499], [1.622, 0.484, 18.416], [7.426, 2.256, 17.935], [5.088, 7.327, 16.61], [9.784, 7.764, 17.721], [2.974, 5.245, 15.973], [8.782, 4.802, 13.776], [7.372, 3.57, 19.146]]}, "run_times": ["melt and quench of 2 cells with the learned potential PET-MAD, 64 runs (175 atoms): 2,319 to 5,600 s each on 4 vCPUs (AMD EPYC, Intel Xeon).", "r²SCAN relaxation, 127 runs (175 atoms): 278 to 2,631 s each on 16 vCPUs (AMD EPYC, Intel Xeon).", "HSE06 single point, 4 runs (175 atoms): 526 to 1,227 s each on 16 vCPUs (AMD EPYC, Intel Xeon)."]}